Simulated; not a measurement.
{"formula": "C2H8Cl2MnN4O2", "space_group": "Iba2", "property": "magnetic ground state among collinear orders", "method": {"name": "r²SCAN+rVV10", "program": "dft", "known_error": "On insulators without a U in our tests, it told rightly whether a magnet has a net moment or is an antiferromagnet in 124 of 135, missed measured ordered moments by 0.4 μB on average, and gave an order to 9 of 22 that really have none. Its competing phases and elements may have used one too. Put on one zero, their energies agreed within 0.13 meV per atom in nine of ten, but about one magnetic run in fifty ended in another state."}, "notes": ["The moments are spins alone, and a site's is that within a sphere whose radius is about 0.4 of its atom's shortest bond.", "Without a U, the gap in r²SCAN+rVV10 of a compound with moments on an open d shell can be several times too narrow."], "caution": "Some of these results are doubtful; see the notes after them.", "structure": {"cell": {"a": 8.901, "b": 12.64, "c": 7.122}, "sites": [["Mn", "4a", 0, 0, 0.0004], ["C", "8c", 0.0717, 0.2411, 0.0105], ["O", "8c", 0.0207, 0.165, 0.5097], ["N", "8c", 0.0352, 0.3323, 0.0955], ["N", "8c", 0.2034, 0.2344, 0.9213], ["H", "8c", 0.0645, 0.3377, 0.6622], ["H", "8c", 0.1064, 0.3947, 0.0983], ["H", "8c", 0.2294, 0.1629, 0.866], ["H", "8c", 0.2117, 0.2133, 0.4453], ["Cl", "8c", 0.2076, 0.0108, 0.2486]], "relaxed_in": "r²SCAN+rVV10", "starting_structure": "a measured one from the Crystallography Open Database"}, "values": {"magnetic_order": "antiferromagnetic", "kind_of_order_is_decided_in_this_method": true, "net_moment_μB_per_formula_unit": 0.0, "site_moments_μB": {"Mn": [4.13, -4.13]}, "list_of_orders": [{"order": "spins opposed in all of the Mn–Mn pairs at 3.57 Å and none at 7.73 Å", "energy_meV_per_magnetic_atom": -6.4}, {"order": "spins opposed in all of the Mn–Mn pairs at 3.57 Å and half at 7.73 Å", "energy_meV_per_magnetic_atom": -6.4}, {"order": "the ground state's order (spins opposed in all of the Mn–Mn pairs at 3.57 Å and all at 7.73 Å)", "energy_meV_per_magnetic_atom": -6.3}, {"order": "spins opposed in half of the Mn–Mn pairs at 3.57 Å and half at 7.73 Å", "energy_meV_per_magnetic_atom": -4.0}, {"order": "parallel spins", "energy_meV_per_magnetic_atom": 0}]}, "ground_state": {"method": "r²SCAN+rVV10", "program": "dft", "energy_above_hull_meV_per_atom": 25}, "notes_on_the_results": {"notes": ["By their coarse meshes of k-points, the list's energies can be several meV off.", "Its volume ends 5% smaller than in the measured structure from which it began. The calculation leaves out thermal and zero-point expansion.", "Spins are opposed in all of the Mn–Mn pairs at 3.56 Å. The spins form alternating (011) layers, 3.1 Å apart.", "This is the lowest state found from seven collinear starts. The list's distances and energies, per Mn, are from rougher runs with fewer k-points, on the structure relaxed from parallel spins. With the two compared states relaxed and with the full k-points, this state lies 6.4 meV per Mn below parallel spins. The order that is lowest in the list has no final run to set against this one, so the pattern of the opposed spins is in doubt. The list leaves out further states, from −0.2 up."]}}